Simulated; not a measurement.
{"formula": "LaAs2P3", "space_group": "P2_1/m", "property": "point defect", "of": {"defect": "Ge on P's site", "site": ["P", "4f", 0.3841, 0.593, 0.0219]}, "method": {"name": "HSE06 supercell at one k-point, with the atoms held where r²SCAN left them after a search in PBEsol, and corrected for its size", "program": "VASP 6.6.1, with our DFT code for the band gap and the permittivities, and pydefect 0.10.1 for the correction", "known_error": "Only two deep acceptors' levels were checked, which were 0.06 and 0.13 eV deeper than measured; those tests had no host whose gap r²SCAN closes."}, "notes": ["Charges from +1 to −3 were calculated, in a supercell of 48 atoms whose images lie 9.9 Å apart. There, at one mean-value k-point, away from Γ, VASP relaxed 16 defect structures with PBEsol, and then, with r²SCAN, the best at each charge that the defect held. A relaxation stops, often at its first step in the second functional, once it is predicted to gain under 4 meV more in the first or 8 meV in the second, and that gain is counted. One that runs out of steps may have up to 50 meV left. The size correction (after Kumagai and Oba) uses a static permittivity of 15 to 20 by axis, from our DFT code's perturbation theory with r²SCAN. That functional gives this crystal next to no gap, so the permittivity is a rough one, from a coarse k-mesh that avoids the points of high symmetry, and with the response to a field in HSE06. Of two sites it is on the one that is lowest at a charge of −1, by 0.78 eV in PBEsol. Its other charges were started only there, and on another site its levels may differ."], "caution": "Some of these results are doubtful; see the notes after them.", "structure": {"cell": {"a": 4.967, "b": 9.854, "c": 5.771, "beta": 107.26}, "sites": [["La", "2e", 0.0807, 0.25, 0.3861], ["As", "4f", 0.2785, 0.5517, 0.3778], ["P", "2e", 0.2837, 0.25, 0.9325], ["P", "4f", 0.3841, 0.593, 0.0219]], "relaxed_in": "r²SCAN", "starting_structure": "a calculated one, made by putting other elements into a structure from the Materials Project or the Crystallography Open Database and relaxing it with the learned potential PET-OMat"}, "values": {"host_band_gap_eV": 0.09, "stable_charges": [0, -1], "transition_levels": [{"charges": "0/-1", "above_valence_band_eV": 0.02, "below_conduction_band_eV": 0.07, "kind": "shallow acceptor"}]}, "ground_state": {"method": "r²SCAN", "program": "our DFT code", "energy_above_hull_meV_per_atom": 11, "magnetic_order": "none"}, "notes_on_the_results": {"notes": ["VASP then ran HSE06 on two of the defect's structures and on the perfect cell, with the atoms held. Those are the states that were stable in r²SCAN or might become so, and the hybrid hasn't tested any other charge. The valence-band top is the perfect cell's highest level, moved by r²SCAN's step from its k-point to the true top, and the gap of 0.1 eV is HSE06's by our DFT code.", "As the Fermi level rises through the gap, the defect's charge goes from 0 to −1. (0/−1) is shallow: no deeper state of its hole was found, and a hydrogen-like model with a calculated band mass of 0.45 free-electron masses binds it by roughly 0.019 eV. No positive state was found to be stable in the gap.", "Counting from the valence-band top, the study from r²SCAN's energies, in the same gap, has (0/−1) shallow, about 0.019 eV from the valence-band top by a hydrogen-like model.", "At a charge of −1, it has 2 P at 2.36 to 2.42 Å and 1 As at 2.44 Å, where P had 2 P at 2.22 Å and 1 As at 2.30 Å.", "In HSE06 some of the charge is in a band at a charge of 0, so that state is left out.", "Much of the conduction-band bottom lies on La, whose 4f levels r²SCAN misplaces, so the defect's levels are less sure than usual.", "These further numbers aren't settled. A state at a charge of 0 isn't counted, since some of the charge is in a band. If it is counted, then by HSE06's own states, at 0 and −1, (0/−1) lies 0.04 eV above the valence-band top. The energy of so spread a hole depends on the cell. At its one k-point, the perfect crystal's highest filled level lies 0.26 eV below the valence-band top, and the hole gains up to 0.12 eV by exchange with itself.", "With so narrow a gap in r²SCAN the bands are far from parabolic, so the band mass is rough, and so is a shallow level's depth. Only the nearest neighbours are listed, so longer bonds may be left out.", "A shallow level's depth isn't the hybrid's own, since the model takes its mass and permittivity from the study in r²SCAN. The level (0/−1) lies so near the conduction-band bottom that the charge −1 may not be stable.", "In r²SCAN the crystal's bands meet or nearly do, so its step to the valence-band top is rough.", "The remaining notes are on the crystal's structure and ground state.", "The ground state's bands, in r²SCAN, touch or overlap only slightly, and that functional can close a real gap."]}, "run_times": {"this_property": ["Our DFT code, r²SCAN single point (12 atoms, 40 k-points): 13 s on 4 vCPUs (Intel Xeon Platinum 8259CL).", "Our DFT code, HSE06 single point with band energies, 2 runs (12 atoms, 72 k-points): 3.0 min (bands at 5 k-points) and 4.8 min (bands at 4 k-points) on 16 vCPUs (AMD EPYC).", "Our DFT code, r²SCAN single point with band energies (12 atoms, 90 k-points, bands at 4 k-points): 10 s on 4 vCPUs (AMD EPYC 9R45).", "Our DFT code, r²SCAN DFPT permittivity and Born charges with their ground state (12 atoms, 40 k-points): 28 min on 4 vCPUs (Intel Xeon Platinum 8259CL).", "Our DFT code, HSE06 DFPT permittivity and Born charges with their ground state (12 atoms, 40 k-points): 54 min on 32 vCPUs (Intel Xeon).", "Our DFT code, r²SCAN DFPT Γ-point phonons with their ground state (12 atoms, 40 k-points): 45 min on 4 vCPUs (Intel Xeon 6975P-C).", "pydefect, finite-size charge corrections, 17 runs: 2 to 3 s each on 4 vCPUs (AMD EPYC), summing to 47 s.", "Its runs, timed or not, include those on the perfect crystal, and the semilocal search for the defect's structures."]}}